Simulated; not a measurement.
{"formula": "CuGe2As3", "space_group": "Imm2", "property": "relaxed structure and formation energy", "method": {"name": "r²SCAN", "program": "dft", "known_error": "On compounds other than oxides and halides in our tests, it missed measured formation enthalpies by 0.06 eV per atom and volumes by 1.6% on average. Its competing phases and elements may have used any of our builds. Put on one zero, their energies agreed within 0.13 meV per atom in nine of ten, but about one magnetic run in fifty ended in another state."}, "notes": ["A learned potential took the relaxation's first steps, and DFT finished it. No distortion of lower symmetry was looked for, except any that an order of spins or orbitals brings, so the crystal may be unstable against one.", "The hull is built from a list of measured and predicted phases of these elements, in the same method. Most of those were relaxed by a learned potential and then loosely by DFT, which in a few left the potential's cell as it was.", "In our tests the cohesive energies of 22 transition metals missed by 0.4 eV per atom on average, and a compound carries its elements' errors in proportion.", "The states at the Fermi level are averaged over about 0.1 eV.", "A label such as As1 counts that element's sites, in the structure's order.", "The formation energy is relative to fcc Cu, diamond Ge and black As (not its usual form)."], "values": {"formation_energy_eV_per_atom": -0.058, "energy_above_hull_meV_per_atom": 6, "cohesive_energy_eV_per_atom": 3.44, "band_gap_eV": 0.0, "states_at_fermi_level_per_eV_per_atom": 0.08, "unenhanced_sommerfeld_coefficient_mJ_per_K2_per_mol_of_atoms": 0.2, "density_g_per_cm3": 5.45, "volume_Å3_per_atom": 22.0, "magnetic_order": "none", "dimensions_of_bonding": 3, "is_polar": true, "nearest_neighbours_Å": {"Cu–As": 2.34, "Ge–As": 2.42}, "neighbours": {"Cu": "4 As (2 at 2.34 and 2 at 2.37 Å) [CuAs₄ tetrahedron, angles 106 to 116°]", "Ge": "4 As (1 at 2.42, 1 at 2.46 and 2 at 2.49 Å) [GeAs₄ tetrahedron]", "As1": "2 Cu at 2.34 Å and 2 Ge at 2.42 Å", "As2": "1 Cu at 2.37 Å and 3 Ge (1 at 2.46 and 2 at 2.49 Å)"}, "shortest_distances_of_other_pairs_Å": {"Cu–Ge": 3.86, "Ge–Ge": 3.88, "Cu–Cu": 3.97}, "lowest_mixture_of_other_formulas": [{"formula": "GeAs2", "space_group": "Pbam", "share_of_atoms": 0.5, "formation_energy_eV_per_atom": -0.064, "structure_is_from": "the Materials Project"}, {"formula": "GeAs", "space_group": "C2/m", "share_of_atoms": 0.333, "formation_energy_eV_per_atom": -0.061, "structure_is_from": "the Materials Project"}, {"formula": "Cu", "share_of_atoms": 0.167}], "energy_above_that_mixture_meV_per_atom": -6}, "structure": {"cell": {"a": 3.97, "b": 11.835, "c": 5.62}, "sites": [["Cu", "2a", 0, 0, 0], ["Ge", "4d", 0, 0.3362, 0.0214], ["As", "2b", 0, 0.5, 0.2801], ["As", "4d", 0, 0.1598, 0.2534]], "relaxed_in": "r²SCAN", "before_relaxation": {"source": "a calculated one from the Alexandria database", "space_group": "Imm2", "cell": {"a": 4.021, "b": 12.017, "c": 5.709}, "sites": [["Cu", "2a", 0, 0, 0], ["Ge", "4d", 0, 0.3358, 0.0228], ["As", "2b", 0, 0.5, 0.2818], ["As", "4d", 0, 0.1591, 0.2543]]}}, "notes_on_the_results": {"notes": ["Through its 4 As, Cu shares corners with 2 Cu (Cu–As–Cu 116°) and 10 Ge. Through its 4 As, Ge shares corners with 5 Cu and 7 Ge (Ge–As–Ge 106 to 108°).", "The crystal lies 6 meV per atom above another structure of this formula, one from Alexandria in space group Cc. That structure has a formation energy of −0.064 eV per atom and 22.0 Å³ per atom, and is listed with 12 atoms in its primitive cell. On its own mesh of k-points, that structure's gap is zero in r²SCAN.", "No moments survive from a start with parallel spins.", "It has no gap, as the valence and conduction bands overlap, by at least 0.62 eV."]}, "run_times": {"relaxation_and_ground_state": ["The learned potential PET-MAD, first guess at the structure, which DFT may not use (6 atoms): 14 s on 4 vCPUs (Intel Xeon).", "r²SCAN single point, 4 runs (6 atoms): from 11 s (243 k-points, light settings) to 29 s (648 k-points) on 4 vCPUs (AMD EPYC), summing to 74 s.", "r²SCAN relaxation (6 atoms, 320 k-points, 5 steps): 23 s on 4 vCPUs (AMD EPYC).", "r²SCAN single point with band energies, 2 runs (6 atoms, 320 k-points): 14 s (bands at 249 k-points) and 31 s (bands at 918 k-points) on 16 vCPUs (AMD EPYC).", "r²SCAN single point with band energies, 2 runs (6 atoms, 320 k-points): 16 s (bands at 18 k-points) and 27 s (bands at 32 k-points) on 4 vCPUs.", "Together these used 22 vCPU-minutes."]}}